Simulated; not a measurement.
{"property": "migration barrier, by several methods", "host": "ZnS", "host_structure": "zinc-blende", "defect": "interstitial As", "charge": 1, "unpaired_electrons": 0, "definition": "The highest point of the lowest path that was found on which the guest can travel without end in at least one direction, counted from the defect's lowest form (a form is a relaxed local minimum), at a fixed charge and spin. As for diffusion in equilibrium, the path needn't pass through that form, though a guest that starts there has to get out of it first. The guest may take a host atom's site while that atom stays beside it (within 3.3 Å for the lowest form, unless the path has a lower one, and about 4.7 Å on the way, or 0.3 Å more in the larger cell). It leaves out the energy to form the defect, and any trapping at others. That path is r²SCAN's, for travel in all three dimensions. A rough first look in r²SCAN tried the charges +3, +1, 0 and −1. This one was taken as the lowest of those over part of the gap. It needn't be the stable one at a given Fermi level.", "in_every_method": "The structures are r²SCAN's, in fixed supercells on the host's r²SCAN lattice, and the other methods' values are at those. A method shares the doubts of those that it builds on. There is no zero-point, thermal or spin–orbit term, and the two functionals have no added dispersion term. The values are for supercells with no spin polarisation, and a state with opposite moments on two parts of the defect can be lower. A charged cell has a uniform background, and no correction, which would nearly cancel in a barrier.", "check_against_measurements": "Only the two functionals were set against measurements of anything like this defect. The search can miss a lower form or path, which no later method would mend, and a measured barrier can include trapping or be along a harder direction.", "methods": [{"method": "r²SCAN", "program": "dft", "how": "Plane-wave PAW DFT, on the host's r²SCAN lattice, with the supercell fixed and all atoms free. Forms were relaxed from many starts and joined by climbing-image elastic bands, in r²SCAN at 420 eV, in 64 sites with 2×2×2 k-points. The search then went on from its low forms and hops in 216 sites with one mean-value k-point. In all it took 137 relaxations and 92 bands in r²SCAN. r²SCAN's barrier is from single points on the deciding structures, at 520 eV with 2×2×2 k-points. Those runs were made earlier, and aren't among the times below.", "known_error": "It missed 10 loosely measured barriers of interstitials, most in nitrides, by 0.43 eV on average (at worst 1.15 too low).", "barrier_eV": 0.75}, {"method": "HSE06", "program": "dft", "how": "r²SCAN's value, plus the change from r²SCAN to HSE06 in self-consistent single points, in 64 sites at 520 eV with 2×2×2 k-points.", "known_error": "With its own structures it did about as well as r²SCAN on those.", "barrier_eV": 0.82}, {"method": "RPA+ on r²SCAN's orbitals", "program": "dft", "how": "r²SCAN's value, plus the change from r²SCAN to exact exchange with random-phase correlation and a local short-range correction, evaluated once on r²SCAN's orbitals. That is for the whole cell of 64 sites at 500 eV, without the cores' correlation, at the one k-point (½, ½, 0).", "known_error": "It wasn't checked on this sort of defect, and was no nearer than r²SCAN to other guests' measured barriers. Another k-point moved its change by up to 0.24 eV in a test with a small gap, and by 0.03 or less in four others.", "barrier_eV": 0.86, "each_run_with_its_scf": ["15.3 minutes on 32 vCPUs, with 18 GiB", "18.5 minutes on 32 vCPUs, with 18 GiB"]}, {"method": "RPA+ on HSE06's orbitals", "program": "dft", "how": "HSE06's value, plus the change from HSE06 to exact exchange with random-phase correlation and a local short-range correction, evaluated once on HSE06's orbitals. That is for the whole cell of 64 sites at 500 eV, without the cores' correlation, at the one k-point (½, ½, 0).", "known_error": "It wasn't checked on this sort of defect, and was no nearer than r²SCAN to other guests' measured barriers. Other k-points moved its change by up to 0.05 eV in five hops in Si and Ge.", "barrier_eV": 0.84, "each_run_with_its_scf": ["18.5 minutes on 32 vCPUs, with 24 GiB", "20.1 minutes on 32 vCPUs, with 24 GiB"]}, {"method": "CCSD(T) embedded in RPA+", "program": "dft", "how": "The value in RPA+ on HSE06's orbitals, plus the change when coupled cluster with singles, doubles and perturbative triples replaces it for 56 electrons on and around 1 As, 1 Zn and 4 S, in the same cell and at the same k-point. It keeps about 8 to 11 virtual natural orbitals for each occupied one, with an MP2 correction for more. The rest of the crystal stays in RPA+.", "known_error": "It wasn't checked on this sort of defect, and was no nearer than r²SCAN to other guests' measured barriers. A larger region or more virtual orbitals moved it by up to 0.03 eV in five simple closed-shell hops.", "barrier_eV": 0.81, "each_run_with_its_scf_and_rpa": ["56.0 minutes on 32 vCPUs, with 39 GiB", "49.9 minutes on 32 vCPUs, with 40 GiB"]}], "warnings_in_those_runs": {"correlation_precision": "With these settings, the correlated method runs partly below double precision."}, "structures": {"about": "r²SCAN's places in the smaller cell, in Å, of the atoms near the change, at the minimum and then at the saddle, where like atoms are paired by nearness. The saddle needn't lie beside the minimum, so the arrows needn't show a single hop, and an atom's periodic image may be nearer to the guest than the place that is shown. A star marks CCSD(T)'s region.", "unit_cell_ang": [[5.389, 0.0, 0.0], [0.0, 5.389, 0.0], [0.0, 0.0, 5.389]], "supercell_ang": [[0.0, -10.778, 0.0], [-10.778, 0.0, 0.0], [0.0, 0.0, -10.778]], "atoms": ["As* 0.00 0.00 0.00 → 0.53 -0.18 0.91", "Zn* 0.59 -0.60 -2.14 → 0.22 -0.61 -1.39", "S* 2.10 -2.12 -2.56 → 1.88 -1.91 -2.26", "S* -0.97 0.95 -2.76 → -0.95 0.87 -2.53", "S* 2.05 0.81 0.72 → 2.43 1.00 0.70", "S* -0.82 -2.05 0.71 → -0.89 -2.25 0.46", "Zn 0.54 2.21 1.94 → 0.61 2.33 1.89", "S -0.78 0.77 3.22 → -0.79 0.77 3.11", "Zn -2.22 -0.56 1.94 → -2.20 -0.70 1.77", "Zn -2.06 2.05 -0.93 → -2.12 2.09 -0.93", "Zn 3.38 -0.72 1.88 → 3.50 -0.69 1.96", "S 1.97 -1.98 3.19 → 1.99 -2.01 3.15", "Zn 3.41 -0.58 -3.75 → 3.27 -0.60 -3.63", "Zn 0.57 -3.43 -3.75 → 0.58 -3.30 -3.64", "Zn 0.65 2.24 -3.81 → 0.61 2.12 -3.72"]}, "run_times": ["r²SCAN single point, in the DFT code, 2 runs (65 atoms): 17 to 20 s each on 16 vCPUs (AMD EPYC).", "HSE06 single point, in the DFT code, 2 runs (65 atoms): 86 to 151 s each on 16 vCPUs (AMD EPYC).", "RPA+ single point on r²SCAN's orbitals, in the DFT code, 2 runs (65 atoms): 921 to 1,111 s each on 32 vCPUs (AMD EPYC).", "RPA+ single point on HSE06's orbitals, in the DFT code, 2 runs (65 atoms): 1,110 to 1,205 s each on 32 vCPUs (AMD EPYC).", "CCSD(T) within RPA+ single point on HSE06's orbitals, in the DFT code, 2 runs (65 atoms): 2,994 to 3,364 s each on 32 vCPUs (AMD EPYC, Intel Xeon)."]}